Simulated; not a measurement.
{"formula": "Li2AgNbS4", "space_group": "Pmn2_1", "property": "refractive index and optical absorption", "method": {"name": "r²SCAN by independent particles, moved to HSE06's gap, without excitons, local fields, phonons or spin–orbit coupling", "program": "dft", "known_error": "In our tests on 54 crystals with direct gaps over 1.2 eV, it missed the refractive index measured below the gap by 3% on average, while Abbe numbers were about a quarter too high, and absorption near the edge was often only half the measured."}, "notes": ["The onsets share the error of HSE06's gap. In our tests on nine compounds of Cu with an early transition metal, HSE06 was usually too wide, by 0.3 eV on average, and in two such oxides of Ag it was within 0.25.", "Coordinates of k are in the reciprocal axes of the conventional cell.", "The remaining notes are on the crystal's structure and ground state.", "r²SCAN puts Cu's and Ag's filled d levels too high, so such a compound's gap is typically 0.6 to 1.1 eV too narrow, and can close."], "structure": {"cell": {"a": 7.933, "b": 6.874, "c": 6.541}, "sites": [["Li", "4b", 0.2475, 0.1679, 0], ["Ag", "2a", 0, 0.3485, 0.4939], ["Nb", "2a", 0, 0.6744, 0.0022], ["S", "2a", 0, 0.3559, 0.1061], ["S", "2a", 0, 0.6897, 0.6538], ["S", "4b", 0.2358, 0.8288, 0.1226]], "relaxed_in": "r²SCAN", "starting_structure": "a calculated one from the Alexandria database"}, "values": {"refractive_index_at_long_wavelengths": 2.41, "electronic_permittivity": 5.82, "refractive_index_at_589_nm": 2.66, "refractive_index_at_589_nm_by_polarisation": {"along a": 2.77, "along b": 2.49, "along c": 2.71}, "birefringence_at_long_wavelengths": 0.16, "birefringence_at_589_nm": 0.27, "abbe_number": 5.9, "onset_of_direct_absorption_at_1_per_μm_eV": 2.94, "onset_above_band_gap_eV": 0.12, "onset_of_direct_absorption_at_10_per_μm_eV": 2.99, "direct_absorption_at_589_nm_per_μm": 0, "efficiency_of_an_ideal_solar_cell_0.5_μm_thick_by_direct_absorption_percent": 5.2}, "ground_state": {"method": "r²SCAN", "program": "dft", "energy_above_hull_meV_per_atom": 9, "magnetic_order": "none"}, "notes_on_the_results": {"notes": ["Every transition is moved up by 0.63 eV, which makes the least direct gap 2.84 eV, as in HSE06. The band gap in HSE06 is 2.82 eV, and without phonons nothing is absorbed between the two.", "The transition across r²SCAN's least direct gap, at the zone-boundary point k = (0, 0.5, 0), is forbidden or nearly so: its Kane energy 2|p|²/m is under 0.01 eV. The first transition at that point whose mean Kane energy is 1 eV or more lies 0.72 eV higher.", "The polarisations' onsets lie close together: their spread, from where one reaches 1 per μm to where all do, is 0.05 eV.", "Up to 10 eV, the mean ε₂, smoothed by 0.1 eV, has peaks of 8.5 at 3.2 eV, 7.8 at 4.5 eV, 6.6 at 6.5 eV and 4.6 at 7.7 eV.", "Sunlight (AM1.5G) offers 3.0 mA/cm² above the band gap of 2.82 eV, of which a film 500 nm thick on a mirror, with no reflection at its front, absorbs 2.3. With only the radiative loss of a perfect absorber with that gap, a film's efficiency would be 5.2%."]}, "run_times": {"this_property": ["HSE06 single point with band energies (16 atoms, 36 k-points, bands at 9 k-points): 46 s on 16 vCPUs (Intel Xeon).", "r²SCAN single point with independent-particle optics (16 atoms, 48 k-points, 24-point k-mesh for the optics, 139 bands, k·p interpolation between the k-points): 2.3 min on 4 vCPUs (Intel Xeon).", "r²SCAN single point with independent-particle optics (16 atoms, 48 k-points, 1 k-point for the optics, 37 empty bands): 43 s on 4 vCPUs (Intel Xeon).", "Together these used 24 vCPU-minutes."]}}